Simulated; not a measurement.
{"formula": "NbMn2Pt", "space_group": "P4/mmm", "property": "electric field gradients and quadrupole couplings", "method": {"name": "r²SCAN", "program": "dft", "known_error": "These runs use the DFT code's usual PAW data, as the ground state did."}, "notes": ["The gradients are for atoms at rest. Vzz is the tensor's principal value of largest size. A coupling is the size of eQVzz/h, for the isotope's tabulated quadrupole moment Q (Stone, IAEA, INDC(NDS)-0833, 2021).", "Spin–orbit coupling is left out, which can move the gradients at and beside Pt. In our tests it moved some heavy elements' by next to nothing, and Bi's in Bi₂Se₃ by over half.", "We haven't compared a gradient at Pt with measurement, so the known error doesn't cover it.", "The gradients are those of the magnetic state, whose order, uneven filling of the orbitals or slight distortion can give a site a gradient or an asymmetry that the structure's symmetry forbids. Where it makes a site's atoms differ, the largest is given. An NQR line leaves out the hyperfine field of that order, which would split it.", "The remaining notes are on the crystal's structure and ground state.", "r²SCAN can give a metal moments that are too large, or that the real one lacks, and can choose the wrong order.", "r²SCAN's large moments on Mn made several metals' volumes over 5% too large in our tests."], "caution": "Some of these results are doubtful; see the notes after them.", "values": {"sites": {"Nb": {"Vzz_1e21_V_per_m2": 1.45, "asymmetry": 0.0, "isotope": "93Nb", "quadrupole_coupling_size_MHz": 11.2, "highest_NQR_line_MHz": 1.87}, "Mn": {"Vzz_1e21_V_per_m2": 1.42, "asymmetry": 0.87, "isotope": "55Mn", "quadrupole_coupling_size_MHz": 11.3, "highest_NQR_line_MHz": 3.05}, "Pt": {"Vzz_1e21_V_per_m2": 14.1, "asymmetry": 0.0, "Vzz_axis": "along c"}}}, "structure": {"cell": {"a": 4.169, "c": 3.449}, "sites": [["Nb", "1a", 0, 0, 0], ["Mn", "2e", 0, 0.5, 0.5], ["Pt", "1c", 0.5, 0.5, 0]], "relaxed_in": "r²SCAN", "starting_structure": "a calculated one from the Alexandria database"}, "ground_state": {"method": "r²SCAN", "program": "dft", "energy_above_hull_meV_per_atom": 75, "magnetic_order": "ferrimagnetic"}, "notes_on_the_results": {"notes": ["By Löwdin's projections in the DFT code, Pt's d orbitals hold 9.00 electrons, and dxy + dx²−y² − (dxz + dyz)/2 − dz² is −0.09, with z along the axis of Vzz. These counts move charge from anions to cations, so they compare only between sites with like neighbours, and to about 0.03 electron. A positive imbalance makes Vzz more positive, but uneven p orbitals, which aren't counted, often outweigh it.", "The gradient at Pt is what is left of large parts that cancel.", "At Nb and Mn, a coarser mesh of k-points may change the gradient by up to a quarter, or by 0.04 × 10²¹ V/m² where it is small.", "Where the asymmetry is near 1, Vzz's sign and axis say little."]}, "run_times": {"this_property": ["r²SCAN single point with electric field gradients (4 atoms, 16,606 k-points, spin-polarised): 92 s on 16 vCPUs (Intel Xeon).", "r²SCAN single point with electric field gradients on a coarser k-mesh as a check (4 atoms, 6,272 k-points, spin-polarised): 67 s on 4 vCPUs (Intel Xeon).", "r²SCAN single point (4 atoms, 3,328 k-points, spin-polarised): 76 s on 4 vCPUs (AMD EPYC).", "Together these used 34 vCPU-minutes."]}}